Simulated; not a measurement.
{"formula": "Ca3ZnGa2", "space_group": "P4/mmm", "property": "relaxed structure and formation energy", "method": {"name": "r²SCAN", "program": "dft", "known_error": "On alloys and other crystals with few anions or none in our tests, it missed measured formation enthalpies by 0.05 eV per atom and volumes by 1.5% on average. Its competing phases and elements may have used any of our builds. Put on one zero, their energies agreed within 0.13 meV per atom in nine of ten, but about one magnetic run in fifty ended in another state."}, "notes": ["A learned potential took the relaxation's first steps, and DFT finished it. No distortion of lower symmetry was looked for, except any that an order of spins or orbitals brings, so the crystal may be unstable against one.", "The hull is built from a list of measured and predicted phases of these elements, in the same method. Most of those were relaxed by a learned potential and then loosely by DFT, which in a few left the potential's cell as it was.", "The states at the Fermi level are averaged over about 0.1 eV.", "A label such as Ca1 counts that element's sites, in the structure's order.", "The formation energy is relative to fcc Ca, hcp Zn and α-Ga.", "Our list of phases has no other structure of this formula, so none was compared."], "values": {"formation_energy_eV_per_atom": -0.4, "energy_above_hull_meV_per_atom": 54, "cohesive_energy_eV_per_atom": 2.63, "band_gap_eV": 0.0, "states_at_fermi_level_per_eV_per_atom": 0.5, "unenhanced_sommerfeld_coefficient_mJ_per_K2_per_mol_of_atoms": 1.18, "density_g_per_cm3": 3.7, "volume_Å3_per_atom": 24.34, "magnetic_order": "none", "dimensions_of_bonding": 3, "is_polar": false, "nearest_neighbours_Å": {"Ca–Ga": 3.16, "Ca–Zn": 3.17}, "neighbours": {"Ca1": "8 Ga at 3.16 Å and 6 Ca (4 at 3.64 and 2 at 3.67 Å)", "Ca2": "4 Ga at 3.16 Å, 4 Zn at 3.17 Å and 6 Ca (4 at 3.64, 1 at 3.67 and 1 at 3.70 Å)", "Zn": "8 Ca at 3.17 Å", "Ga": "8 Ca at 3.16 Å [cube]"}, "shortest_distances_of_other_pairs_Å": {"Zn–Zn": 3.64, "Ga–Ga": 3.64, "Zn–Ga": 3.68}, "lowest_mixture_of_other_formulas": [{"formula": "Ca8Ga7", "space_group": "P2_13", "share_of_atoms": 0.66, "formation_energy_eV_per_atom": -0.519, "structure_is_by_analogy": true}, {"formula": "CaZn2", "space_group": "Imma", "share_of_atoms": 0.25, "formation_energy_eV_per_atom": -0.318, "structure_is_from": "the Materials Project"}, {"formula": "Ca28Ga11", "space_group": "Imm2", "share_of_atoms": 0.09, "formation_energy_eV_per_atom": -0.362, "structure_is_from": "the Materials Project"}], "energy_above_that_mixture_meV_per_atom": 54}, "structure": {"cell": {"a": 3.638, "c": 11.033}, "sites": [["Ca", "1a", 0, 0, 0], ["Ca", "2g", 0, 0, 0.3324], ["Zn", "1d", 0.5, 0.5, 0.5], ["Ga", "2h", 0.5, 0.5, 0.1661]], "relaxed_in": "r²SCAN", "before_relaxation": {"source": "a calculated one from the Alexandria database", "space_group": "P4/mmm", "cell": {"a": 3.694, "c": 10.905}, "sites": [["Ca", "1a", 0, 0, 0], ["Ca", "2g", 0, 0, 0.3319], ["Zn", "1d", 0.5, 0.5, 0.5], ["Ga", "2h", 0.5, 0.5, 0.165]]}}, "notes_on_the_results": {"notes": ["The relaxed crystal is itself among the listed phases, one from Alexandria.", "No moments survive from a start with parallel spins."]}, "run_times": {"relaxation_and_ground_state": ["The learned potential PET-MAD, first guess at the structure, which DFT may not use (6 atoms): 13 s on 4 vCPUs (AMD EPYC).", "r²SCAN single point, 4 runs (6 atoms): from 10 s (256 k-points, light settings) to 14 s (588 k-points) on 4 vCPUs (AMD EPYC), summing to 48 s.", "r²SCAN relaxation (6 atoms, 256 k-points, 4 steps): 16 s on 4 vCPUs (AMD EPYC).", "r²SCAN relaxation (6 atoms, 588 k-points, 4 steps): 9 s on 16 vCPUs (AMD EPYC).", "r²SCAN single point with band energies (6 atoms, 324 k-points, bands at 156 k-points): 14 s on 4 vCPUs (AMD EPYC).", "Together these used 8.5 vCPU-minutes."]}}